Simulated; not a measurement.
{"formula": "La2CuAu3Zn4", "space_group": "P-4m2", "property": "electric field gradients and quadrupole couplings", "method": {"name": "r²SCAN", "program": "dft", "known_error": "These runs use's own PAW data, which differ from the ground state's."}, "notes": ["The gradients are for atoms at rest. Vzz is the tensor's principal value of largest size. A coupling is the size of eQVzz/h, for the isotope's tabulated quadrupole moment Q (Stone, IAEA, INDC(NDS)-0833, 2021). A site's number counts its element's sites in the structure's order.", "Spin–orbit coupling is left out, which can move the gradients at and beside Au. In our tests it moved some heavy elements' by next to nothing, and Bi's in Bi₂Se₃ by over half.", "At La, Cu, Zn1, Zn2 and Zn3, a coarser mesh of k-points may change the gradient by up to a quarter, or by 0.04 × 10²¹ V/m² where it is small."], "caution": "Some of these results are doubtful; see the notes after them.", "structure": {"cell": {"a": 4.398, "c": 10.41}, "sites": [["La", "2g", 0, 0.5, 0.2435], ["Cu", "1a", 0, 0, 0], ["Au", "1b", 0.5, 0.5, 0], ["Au", "2g", 0, 0.5, 0.6358], ["Zn", "1c", 0.5, 0.5, 0.5], ["Zn", "1d", 0, 0, 0.5], ["Zn", "2g", 0, 0.5, 0.8809]], "relaxed_in": "r²SCAN", "starting_structure": "a calculated one from the Alexandria database"}, "values": {"sites": {"La": {"Vzz_1e21_V_per_m2": 3.64, "asymmetry": 0.13, "isotope": "139La", "quadrupole_coupling_size_MHz": 18.1, "highest_NQR_line_MHz": 3.88}, "Cu": {"Vzz_1e21_V_per_m2": 1.78, "asymmetry": 0.0, "isotope": "63Cu", "quadrupole_coupling_size_MHz": 9.46, "highest_NQR_line_MHz": 4.73}, "Au1": {"Vzz_1e21_V_per_m2": 10.0, "asymmetry": 0.0, "Vzz_axis": "along c", "isotope": "197Au", "quadrupole_coupling_size_MHz": 133, "highest_NQR_line_MHz": 66.3}, "Au2": {"Vzz_1e21_V_per_m2": -4.31, "asymmetry": 0.1, "Vzz_axis": "along c (towards a neighbouring Zn)", "isotope": "197Au", "quadrupole_coupling_size_MHz": 57.0, "highest_NQR_line_MHz": 28.5}, "Zn1": {"Vzz_1e21_V_per_m2": -0.81, "asymmetry": 0.0, "isotope": "67Zn", "quadrupole_coupling_size_MHz": 2.4, "highest_NQR_line_MHz": 0.721}, "Zn2": {"Vzz_1e21_V_per_m2": -0.86, "asymmetry": 0.0, "isotope": "67Zn", "quadrupole_coupling_size_MHz": 2.54, "highest_NQR_line_MHz": 0.762}, "Zn3": {"Vzz_1e21_V_per_m2": 1.97, "asymmetry": 0.39, "isotope": "67Zn", "quadrupole_coupling_size_MHz": 5.81, "highest_NQR_line_MHz": 1.69}}}, "ground_state": {"method": "r²SCAN", "program": "dft", "energy_above_hull_meV_per_atom": 44, "magnetic_order": "none"}, "notes_on_the_results": {"notes": ["At Au2, a coarser mesh of k-points changes the gradient by 10%.", "By Löwdin's projections in the DFT code, Au1's d orbitals hold 9.71 electrons, and dxy + dx²−y² − (dxz + dyz)/2 − dz² is +0.02, with z along the axis of Vzz; Au2's d orbitals hold 9.70 electrons, and dxy + dx²−y² − (dxz + dyz)/2 − dz² is −0.02, with z along the axis of Vzz. These counts move charge from anions to cations, so they compare only between sites with like neighbours, and to about 0.03 electron. A positive imbalance makes Vzz more positive, but uneven p orbitals, which aren't counted, often outweigh it.", "The gradient at Au1 and Au2 is less sure than the known error says. Those of linear gold(I) were 11 to 38% too small, and those of square-planar gold(III) up to 1.9 mm/s off, most of all where the measured one is near zero."]}, "run_times": {"this_property": ["r²SCAN single point with electric field gradients (10 atoms, 1,960 k-points): 2.2 min on 4 vCPUs (Intel Xeon).", "r²SCAN single point with electric field gradients on a coarser k-mesh as a check (10 atoms, 968 k-points): 2.1 min on 4 vCPUs (Intel Xeon).", "r²SCAN single point (10 atoms, 432 k-points): 54 s on 4 vCPUs (AMD EPYC).", "Together these used 21 vCPU-minutes."]}}